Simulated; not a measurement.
{"formula": "CaLa2C", "space_group": "P-3m1", "property": "surface energy and work function", "of": {"face": "(0 0 0 1)", "terminations": ["Ca, with La at 3.66 Å beneath it as cut", "La, with C at 1.44 Å beneath it as cut"]}, "method": {"name": "r²SCAN on a slab", "program": "dft", "known_error": "In our r²SCAN tests, work functions were 0.2 eV too low on average and up to 0.7 (37 faces of 16 crystals), and five elements' mean surface energies within 21% of measurement; compounds' are untested."}, "notes": ["The surface stress is rough: in our test on one face of a metal, it went from 0.8 to 1.9 N/m with the mesh and the thickness.", "The cut breaks 24.0 Ca–La (4.26 Å) bonds per nm², for the two new faces together.", "The slab's two sides differ, so its energy and stress are their means, and any pair of numbers is in the order of the terminations.", "The slab is bare and stoichiometric. A learned potential (PET-OMat) chose its cut and starting positions, from which r²SCAN relaxed it, with its middle held. A reconstruction may have been missed, and no other thickness was tried."], "structure": {"cell": {"a": 3.798, "c": 10.194}, "sites": [["Ca", "1a", 0, 0, 0], ["La", "2d", "1/3", "2/3", 0.3587], ["C", "1b", 0, 0, 0.5]], "relaxed_in": "r²SCAN", "starting_structure": "a calculated one from the Alexandria database", "slab": {"atoms": 8, "thickness_A": 20.4, "surface_cell": {"a": 3.8, "b": 3.8, "gamma": 120.0}}}, "values": {"mean_surface_energy_J_per_m2": 0.5, "work_function_eV": [3.36, 3.38], "mean_tensile_surface_stress_averaged_over_directions_N_per_m": 0.4, "outer_atoms_move_out_from_slab_middle_A": [{"Ca": 0.03}, {"La": -0.03}]}, "ground_state": {"method": "r²SCAN", "program": "dft", "energy_above_hull_meV_per_atom": 25, "magnetic_order": "none"}, "run_times": {"this_property": ["The learned potential PET-OMat, first guess at the structure, which DFT may not use (4 atoms): 8 s on 4 vCPUs (Intel Xeon).", "The learned potential PET-OMat, screening and relaxations of candidate slabs, 3 runs (at most 112 atoms): from 21 s (1 face) to 99 s (13 faces) on 16 vCPUs (AMD EPYC), summing to 2.8 min.", "r²SCAN relaxation in a fixed cell, 2 runs (cell with vacuum): 35 s (8 atoms, 100 k-points, 4 steps) and 7.9 min (20 atoms, 40 k-points, 6 steps) on 4 vCPUs.", "r²SCAN single point, 4 runs: from 12 s (4 atoms, 1,575 k-points) to 6.3 min (20 atoms, 90 k-points, cell with vacuum) on 4 vCPUs, summing to 9.9 min.", "r²SCAN relaxation in a fixed cell, 2 runs (cell with vacuum): 69 s (20 atoms, 40 k-points, 5 steps) and 2.5 min (40 atoms, 20 k-points, 6 steps) on 16 vCPUs.", "r²SCAN single point, 3 runs: from 48 s (20 atoms, 75 k-points, cell with vacuum) to 2.0 min (40 atoms, 45 k-points, cell with vacuum) on 16 vCPUs, summing to 3.9 min.", "r²SCAN single point (4 atoms, 1,575 k-points): 87 s on 4 vCPUs (Intel Xeon).", "Together these used 4.1 vCPU-hours.", "These runs were for 4 cuts of its faces together."]}}